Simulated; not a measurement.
{"formula": "Hf2Cu2In", "space_group": "P4/mbm", "property": "orbital make-up of the electronic states", "method": {"name": "r²SCAN, with Löwdin's projections of the states", "program": "our DFT code", "known_error": "In our tests on 61 crystals, our DFT code and VASP agreed within 0.05 eV on a centre and 1 point on a share nine times in ten, but another choice of orbitals often changes a share by 10 to 60% of itself, and typically moves a centre by 0.1 eV, or by 0.3 for an early metal's d and 0.7 for a metal's p."}, "notes": ["Our DFT code projects the states on free atoms' orbitals, made orthogonal by Löwdin's method, and our own script averages over energy, so counts and shares are approximate.", "A shell's centre is the mean energy of the middle 80% of its filled states, over all its element's atoms, and its marks are the means around their 10% and 90% points. Its count includes its share of the bonds, so a formally empty shell has one too.", "Energies are from the Fermi level, and states are counted down to −12 eV, or −17 for Hf 5d, In 5s and In 5p. A shell may have gaps between its marks, so its centre is a mean and needn't be a level. Weight in a distant band can pull a mark far out, and the centre too.", "Densities of states are of both spins, and are converged to about 5%, except beside narrow peaks and in dips. Those at the Fermi level are averaged over about 0.1 eV, so beside a steep edge they take in its tail.", "The rest of the states lies in shells that aren't named, such as most elements' outer s, or in no orbital, as between the atoms. Most metals' empty p shells aren't projected on, so their neighbours' counts and shares take in part of that weight.", "These states are calculated without spin–orbit coupling, which would split Hf 5d and In 5p."], "values": {"filled_shells": {"Hf 5d": {"electrons_per_atom": 3.2, "centre_eV": -2.39, "lower_mark_eV": -5.4, "upper_mark_eV": -0.4}, "Cu 3d": {"electrons_per_atom": 9.6, "centre_eV": -3.9, "lower_mark_eV": -4.6, "upper_mark_eV": -3.0}, "In 5s": {"electrons_per_atom": 1.1, "centre_eV": -6.58, "lower_mark_eV": -8.6, "upper_mark_eV": -2.8}, "In 5p": {"electrons_per_atom": 2.7, "centre_eV": -3.08, "lower_mark_eV": -6.4, "upper_mark_eV": -0.9}}, "states_at_the_fermi_level_per_eV_per_atom": 0.52, "mean_states_per_eV_per_atom_in_ranges_from_the_fermi_level": {"−1.5 to 0 eV": 0.61, "−0.3 to 0 eV": 0.5, "0 to 0.3 eV": 0.58, "0 to 1.5 eV": 0.59}, "shares_at_the_fermi_level_percent": {"Hf 5d": 74, "Cu 3d": 11, "In 5p": 5, "In 5s": 1, "the rest": 10}, "states_at_the_fermi_level_per_eV_per_atom_of_its_element": {"Hf 5d": 0.96, "Cu 3d": 0.15, "In 5s": 0.017, "In 5p": 0.12}}, "structure": {"cell": {"a": 7.004, "c": 3.558}, "sites": [["Hf", "4g", 0.1684, 0.6684, 0], ["Cu", "4h", 0.3758, 0.8758, 0.5], ["In", "2b", 0, 0, 0.5]], "relaxed_in": "r²SCAN", "starting_structure": "a calculated one from the Materials Cloud three-dimensional crystals database, as copied in the data set Massive Atomic Diversity"}, "ground_state": {"method": "r²SCAN", "program": "our DFT code", "energy_above_hull_meV_per_atom": 12, "magnetic_order": "none"}, "notes_on_the_results": {"notes": ["Within 1.5 eV of the Fermi level the density of states, per eV and atom and averaged over about 0.1 eV, is highest (0.76) at −0.90 eV. Within 1.5 eV of the Fermi level it is lowest (0.32) at +0.95 eV.", "The remaining notes are on the crystal's structure and ground state.", "The crystal lies 12 meV per atom above another structure of this formula, one from the Materials Project in space group P4_2/mnm."]}, "run_times": {"this_property": ["Our DFT code, r²SCAN single point with density of states (10 atoms, 250 k-points, 1,800-point k-mesh for the density of states): 22 s on 16 vCPUs (AMD EPYC)."]}}